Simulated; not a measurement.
{"formula": "RbRaBi", "space_group": "P6_3/mmc", "property": "Bader charges", "method": {"name": "r²SCAN+rVV10, with Bader's analysis of the density", "program": "our DFT code", "known_error": "In our tests on over 100 crystals, our DFT code's and VASP's mean charges of an element differed by 0.01 e in the median, and by about 0.3 e at most, in perchlorates, where our DFT code's match a calculation with all the electrons."}, "notes": ["A Bader charge is not an oxidation state: in a salt it's usually smaller, and in an alloy it also counts how the atoms share the space.", "Our own script averages the atoms' charges, and gives any maximum of the density on a bond between two like atoms of a non-metal or metalloid to those atoms.", "The values leave out spin–orbit coupling.", "The remaining notes are on the crystal's structure and ground state.", "Nearly all the compounds of Ra from which the hull is built are copies of like elements' compounds, so a missing competing phase is likelier than usual.", "Without spin–orbit coupling, the gap in r²SCAN+rVV10 of a compound of Pb, Bi or Po can be far wider than the real one, as it is in PbTe and Bi₂Te₃.", "With spin–orbit coupling a gap in r²SCAN+rVV10 is usually too narrow, so it needn't be nearer the real one than the gap without."], "structure": {"cell": {"a": 6.286, "c": 7.725}, "sites": [["Rb", "2a", 0, 0, 0], ["Ra", "2c", "1/3", "2/3", 0.25], ["Bi", "2d", "1/3", "2/3", 0.75]], "relaxed_in": "r²SCAN+rVV10", "starting_structure": "a guess, made by putting other elements into another crystal's structure, with its cell estimated from like compounds, by learned potentials and a fit to DFT's volumes"}, "values": {"mean_charges_e": {"Rb": 0.67, "Ra": 1.23, "Bi": -1.9}, "mean_basin_volumes_Å3": {"Rb": 30.7, "Ra": 37.3, "Bi": 64.2}}, "ground_state": {"method": "r²SCAN+rVV10", "program": "our DFT code", "energy_above_hull_meV_per_atom": 0, "magnetic_order": "none"}, "notes_on_the_results": {"notes": ["The remaining notes are on the crystal's structure and ground state.", "The crystal's relaxation began in space group Pnma with 12 atoms in the primitive cell, and ended within 0.03 Å of the higher symmetry of space group P6_3/mmc."]}, "run_times": {"this_property": ["Our DFT code, r²SCAN+rVV10 single point with Bader charges (6 atoms, 180 k-points): 19 s on 4 vCPUs (Intel Xeon)."]}}